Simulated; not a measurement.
{"formula": "Zr2MnAl", "space_group": "P4/mmm", "property": "electric field gradients and quadrupole couplings", "method": {"name": "r²SCAN", "program": "dft", "known_error": "In our tests on 74 crystals, none a known magnet or with a U, 83 quadrupole couplings lay typically 10% from the measured ones, but small ones can be far off, and in four salts with nearly degenerate d orbitals Fe's Mössbauer splittings were mostly 1.6 to 3 times too large."}, "notes": ["The gradients are for atoms at rest. Vzz is the tensor's principal value of largest size. A coupling is the size of eQVzz/h, for the isotope's tabulated quadrupole moment Q (Stone, IAEA, INDC(NDS)-0833, 2021).", "The gradients are those of the magnetic state, whose order, uneven filling of the orbitals or slight distortion can give a site a gradient or an asymmetry that the structure's symmetry forbids. Where it makes a site's atoms differ, the largest is given. An NQR line leaves out the hyperfine field of that order, which would split it.", "The remaining notes are on the crystal's structure and ground state.", "r²SCAN can give a metal moments that are too large, or that the real one lacks, and can choose the wrong order."], "caution": "Some of these results are doubtful; see the notes after them.", "structure": {"cell": {"a": 3.085, "c": 8.046}, "sites": [["Zr", "2g", 0, 0, 0.2475], ["Mn", "1c", 0.5, 0.5, 0], ["Al", "1d", 0.5, 0.5, 0.5]], "relaxed_in": "r²SCAN", "starting_structure": "a calculated one from the Alexandria database"}, "values": {"sites": {"Zr": {"Vzz_1e21_V_per_m2": 1.44, "asymmetry": 0.0, "isotope": "91Zr", "quadrupole_coupling_size_MHz": 6.14, "highest_NQR_line_MHz": 1.84}, "Mn": {"Vzz_1e21_V_per_m2": -1.42, "asymmetry": 0.0, "isotope": "55Mn", "quadrupole_coupling_size_MHz": 11.3, "highest_NQR_line_MHz": 3.4}, "Al": {"Vzz_1e21_V_per_m2": -2.04, "asymmetry": 0.0, "Vzz_axis": "along c", "isotope": "27Al", "quadrupole_coupling_size_MHz": 7.22, "highest_NQR_line_MHz": 2.17}}}, "ground_state": {"method": "r²SCAN", "program": "dft", "energy_above_hull_meV_per_atom": 103, "magnetic_order": "antiferromagnetic"}, "notes_on_the_results": {"notes": ["By Löwdin's projections, Al's p orbital along the axis of Vzz holds 0.92 electrons, and the two across it 0.76 each on average. These counts move charge from anions to cations, so they compare only between sites with like neighbours, and to about 0.03 electron. In our tests an imbalance of under 0.2 electron followed the gradient poorly.", "At Zr and Mn, a coarser mesh of k-points may change the gradient by up to a quarter, or by 0.04 × 10²¹ V/m² where it is small.", "The remaining notes are on the crystal's structure and ground state.", "The crystal's relaxation moved far from the starting structure."]}, "run_times": {"this_property": ["r²SCAN single point with electric field gradients, 2 runs (8 atoms, spin-polarised): 21 s (2,646 k-points) and 21 s (1,350 k-points) on 16 vCPUs.", "r²SCAN single point (8 atoms, 576 k-points, spin-polarised): 42 s on 4 vCPUs (Intel Xeon).", "Together these used 14 vCPU-minutes."]}}